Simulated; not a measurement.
{"formula": "Y3ONSe2", "space_group": "C2/m", "property": "lattice thermal conductivity", "of": {"temperature_K": 300}, "method": {"name": "the phonons' Boltzmann equation with three-phonon, four-phonon and isotope scattering, and wave-like tunnelling between branches, on forces from r²SCAN", "program": "The DFT code, phono3py 4.13 and FourPhonon 1.3, with our own scripts for the force constants", "known_error": "In our test of r²SCAN near 300 K on 44 crystals that are bonded in three dimensions, it lay typically 13% above single crystals' measured values and 50% above polycrystals', and one in ten was off by a factor of 2."}, "notes": ["The crystal is taken as perfectly ordered, and any mixing of its elements on one kind of site, as in a solid solution, would usually lower the conductivity, and greatly if their masses differ widely.", "The conductivity is a mean over directions, for the perfect lattice as it is at 0 K, whether or not that survives to this temperature.", "The force constants were fitted to the forces in 100 randomly displaced supercells, with Born charges found by perturbation theory with r²SCAN.", "The strongest bonds set the cubic forces' share, which says little of a loosely held atom.", "The carriers' medians are weighted by the heat that each mode carries, and that of the free path needn't be the product of the other two. These medians follow whichever modes still carry the heat, so more scattering can raise them.", "Branches are counted from the lowest at each wavevector.", "The phonons' mesh has 630 wavevectors, and a listed mode's share of the heat is that of all its equivalent wavevectors together. The modes nearest Γ also stand for the longer waves that the mesh misses, so their shares, and those of the lowest frequencies, depend on the mesh.", "Tunnelling between branches is in the conductivity, and is left out of the shares of the heat and of the medians.", "An element's sites are numbered in the order in which the structure lists them.", "Wavevectors q are in the reciprocal axes of the conventional cell.", "The remaining notes are on the crystal's structure and ground state.", "The gap in r²SCAN is typically 20 to 30% too narrow, by our tests."], "structure": {"cell": {"a": 15.497, "b": 3.902, "c": 9.721, "beta": 98.17}, "sites": [["Y", "4i", 0.0478, 0, 0.2573], ["Y", "4i", 0.1939, 0, 0.6751], ["Y", "4i", 0.393, 0, 0.0564], ["O", "4i", 0.4622, 0, 0.8627], ["N", "4i", 0.0948, 0, 0.8103], ["Se", "4i", 0.2145, 0, 0.1495], ["Se", "4i", 0.3695, 0, 0.5301]], "relaxed_in": "r²SCAN", "starting_structure": "a calculated one, made by putting other elements into a structure from the Materials Project or the Crystallography Open Database and relaxing it with the learned potential PET-OMat"}, "values": {"conductivity_W_per_m_K": 4.7, "conductivity_by_axis_W_per_m_K": {"a": 3.7, "b": 6.7, "c": 3.6}, "principal_conductivities_W_per_m_K": [3.5, 3.9, 6.7], "isotopically_pure_conductivity_W_per_m_K": 4.8, "conductivity_in_100_nm_grains_W_per_m_K": 3.3, "conductivity_by_axis_within_one_100_nm_grain_W_per_m_K": {"a": 2.6, "b": 5.0, "c": 2.4}, "frequency_below_which_heat_is_carried_in_100_nm_grains_cm-1": {"50%": 87, "90%": 190}, "percent_of_heat_by_the_lowest_three_branches_in_100_nm_grains": 41, "lattice_thermal_diffusivity_mm2_per_s": 2.7, "isochoric_heat_capacity_MJ_per_m3_K": 1.75, "heat_carriers": {"median_free_path_nm": 26, "median_speed_km_per_s": 2.4, "median_lifetime_ps": 10, "percent_of_heat_capacity_that_carries_half_the_heat": 1.8}, "frequency_below_which_heat_is_carried_cm-1": {"50%": 66, "90%": 161}, "percent_of_heat_by_frequency_cm-1": {"0 to 25": 12, "25 to 50": 27, "50 to 75": 17, "75 to 100": 13, "100 to 125": 13, "125 to 150": 6, "150 to 175": 3, "175 to 200": 2, "200 to 225": 2, "over 225": 4}, "percent_of_heat_by_branch": {"1": 16, "2": 22, "3": 16, "4": 6, "5": 3, "6": 4, "7 to 42": 33}, "modes_that_carry_the_most_heat": [{"branch": 3, "at": "q = (0, 0, 1/7)", "equivalent_wavevectors": 2, "frequency_cm-1": 26, "speed_km_per_s": 5.3, "lifetime_ps": 70, "percent_of_heat": 2.9}, {"branch": 2, "at": "q = (0, 1/15, 1/7)", "equivalent_wavevectors": 4, "frequency_cm-1": 23, "speed_km_per_s": 3.1, "lifetime_ps": 95, "percent_of_heat": 2.7}, {"branch": 3, "at": "q = (0, 1/15, 0)", "equivalent_wavevectors": 2, "frequency_cm-1": 32, "speed_km_per_s": 5.6, "lifetime_ps": 44, "percent_of_heat": 2.4}, {"branch": 2, "at": "q = (1/3, 0, −1/7)", "equivalent_wavevectors": 2, "frequency_cm-1": 24, "speed_km_per_s": 2.9, "lifetime_ps": 120, "percent_of_heat": 2.0}, {"branch": 1, "at": "q = (0, 1/15, 0)", "equivalent_wavevectors": 2, "frequency_cm-1": 17, "speed_km_per_s": 2.9, "lifetime_ps": 120, "percent_of_heat": 1.8}, {"branch": 1, "at": "q = (0, 1/15, 1/7)", "equivalent_wavevectors": 4, "frequency_cm-1": 20, "speed_km_per_s": 2.7, "lifetime_ps": 63, "percent_of_heat": 1.3}, {"branch": 1, "at": "q = (1/3, 0, −1/7)", "equivalent_wavevectors": 2, "frequency_cm-1": 21, "speed_km_per_s": 3.1, "lifetime_ps": 68, "percent_of_heat": 1.3}, {"branch": 3, "at": "q = (0, 1/15, 1/7)", "equivalent_wavevectors": 4, "frequency_cm-1": 42, "speed_km_per_s": 5.4, "lifetime_ps": 14, "percent_of_heat": 1.2}], "heat_capacity_weighted_anharmonic_linewidth_percent_of_frequency": 1.3, "cubic_forces_at_classical_thermal_displacements_percent_of_harmonic": 15, "four_phonon_percent_of_heat_carrying_phonons_scattering": 10, "tunnelling_percent_of_conductivity": 4}, "ground_state": {"method": "r²SCAN", "program": "dft", "energy_above_hull_meV_per_atom": 2, "magnetic_order": "none"}, "notes_on_the_results": {"notes": ["The direction of the lowest principal value lies 36° from c.", "The conductivity would be 13% higher without four-phonon scattering, and 1% lower in the relaxation-time approximation.", "Our own correction for the longest sound waves, which phono3py's mesh samples poorly, gives 9% of the conductivity.", "The grains' walls are taken to scatter every phonon. The conductivity in grains includes 0.20 W/(m K) of tunnelling, which was calculated again with the walls' scattering added to the modes' widths. The values by axis within one grain include tunnelling.", "Tunnelling isn't calculated again for the mean values without four-phonon scattering and with one isotope of each element, but is held at 0.20 W/(m K).", "By the fitted force constants, the lowest optical mode at Γ is 62 cm⁻¹, moving the atoms mostly along a, with 85% of its kinetic energy on Se (81% on Se2) and 14% on Y; and the lowest mode of the waves that double the cell, at q = (0, 0, 1/2), is 27 cm⁻¹, moving the atoms mostly along a, with 67% of its kinetic energy on Y (26% on Y1 and 23% on Y3) and 25% on Se (22% on Se1). Under 40 cm⁻¹ the fit can be off by tens of cm⁻¹, and can hide a weak instability. A mode can be low because its atoms are heavy, so these shares needn't show which atom is held most loosely.", "A separate calculation of its harmonic spectrum, by frozen waves, found no imaginary mode at its own wavevectors."]}, "run_times": {"this_property": ["Drawing of randomly displaced supercells: 2 s on 4 vCPUs (AMD EPYC).", "r²SCAN single point, 76 runs: from 6 s (42 atoms, 2×2×2 k-mesh) to 23 s (70 atoms, 8 k-points) on 16 vCPUs (AMD EPYC), summing to 15 min.", "r²SCAN single point, 28 runs: from 15 s (70 atoms, 1 k-point) to 37 s (70 atoms, 2 k-points) on 4 vCPUs (AMD EPYC), summing to 13 min.", "r²SCAN DFPT permittivity and Born charges with their ground state (14 atoms, 60 k-points, further k-points of its own for the field's response): 42 s on 16 vCPUs (AMD EPYC).", "phono3py and FourPhonon, phonon Boltzmann transport with three-phonon scattering and randomly sampled four-phonon processes, after a fit of force constants to given forces (14 atoms, 630 three-phonon q-points): 6.0 min on 16 vCPUs (AMD EPYC).", "Together these used 6.7 vCPU-hours."]}}